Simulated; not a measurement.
{"formula": "PdCu4Al2", "space_group": "I4/mmm", "property": "orbital make-up of the electronic states", "method": {"name": "r²SCAN, with Löwdin's projections of the states", "program": "our DFT code", "known_error": "In our tests on 61 crystals, our DFT code and VASP agreed within 0.05 eV on a centre and 1 point on a share nine times in ten, but another choice of orbitals often changes a share by 10 to 60% of itself, and typically moves a centre by 0.1 eV, or by 0.3 for an early metal's d and 0.7 for a metal's p."}, "notes": ["Our DFT code projects the states on free atoms' orbitals, made orthogonal by Löwdin's method, and our own script averages over energy, so counts and shares are approximate.", "A shell's centre is the mean energy of the middle 80% of its filled states, over all its element's atoms, and its marks are the means around their 10% and 90% points. Its count includes its share of the bonds, so a formally empty shell has one too.", "Energies are from the Fermi level, and states are counted down to −12 eV, or −17 for Al 3p. A shell may have gaps between its marks, so its centre is a mean and needn't be a level. Weight in a distant band can pull a mark far out, and the centre too.", "Densities of states are of both spins, and are converged to about 5%, except beside narrow peaks and in dips. Those at the Fermi level are averaged over about 0.1 eV, so beside a steep edge they take in its tail."], "caution": "Some of these results are doubtful; see the notes after them.", "structure": {"cell": {"a": 3.006, "c": 19.586}, "sites": [["Pd", "2a", 0, 0, 0], ["Cu", "4e", 0, 0, 0.1497], ["Cu", "4e", 0, 0, 0.2836], ["Al", "4e", 0, 0, 0.4207]], "relaxed_in": "r²SCAN", "starting_structure": "a calculated one from the Alexandria database"}, "values": {"filled_shells": {"Pd 4d": {"electrons_per_atom": 9.4, "centre_eV": -4.26, "lower_mark_eV": -6.2, "upper_mark_eV": -2.4}, "Cu 3d": {"electrons_per_atom": 9.8, "centre_eV": -3.33, "lower_mark_eV": -4.7, "upper_mark_eV": -2.1}, "Al 3p": {"electrons_per_atom": 2.4, "centre_eV": -4.38, "lower_mark_eV": -8.2, "upper_mark_eV": -0.8}}, "states_at_the_fermi_level_per_eV_per_atom": 0.29, "mean_states_per_eV_per_atom_in_ranges_from_the_fermi_level": {"−1.5 to 0 eV": 0.34, "−0.3 to 0 eV": 0.3, "0 to 0.3 eV": 0.28, "0 to 1.5 eV": 0.24}, "shares_at_the_fermi_level_percent": {"Al 3p": 31, "Cu 3d": 20, "Pd 4d": 9, "the rest": 40}, "states_at_the_fermi_level_per_eV_per_atom_of_its_element": {"Pd 4d": 0.19, "Cu 3d": 0.1, "Al 3p": 0.32}}, "ground_state": {"method": "r²SCAN", "program": "our DFT code", "energy_above_hull_meV_per_atom": 48, "magnetic_order": "none"}, "notes_on_the_results": {"notes": ["Within 1.5 eV of the Fermi level the density of states, per eV and atom and averaged over about 0.1 eV, is highest (0.44) at the lower end of that range. Within 1.5 eV of the Fermi level it is lowest (0.19) at the upper end of that range.", "The rest of the states lies in shells that aren't named, such as most elements' outer s, or in no orbital, as between the atoms. At the Fermi level it is so large that the named shells are a poor description. Most metals' empty p shells aren't projected on, so their neighbours' counts and shares take in part of that weight.", "The remaining notes are on the crystal's structure and ground state.", "The crystal's relaxation began in space group Immm with 7 atoms in the primitive cell, and ended within 0.03 Å of the higher symmetry of space group I4/mmm."]}, "run_times": {"this_property": ["Our DFT code, r²SCAN single point with density of states (7 atoms, 12×12×12 k-mesh, 22×22×22 k-mesh for the density of states): 60 s on 16 vCPUs (Intel Xeon)."]}}